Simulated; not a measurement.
{"formula": "C26H36B10O8", "space_group": "P-1", "property": "Bader charges", "method": {"name": "r²SCAN+rVV10, with Bader's analysis of the density", "program": "our DFT code", "known_error": "In our tests on over 100 crystals, our DFT code's and VASP's mean charges of an element differed by 0.01 e in the median, and by about 0.3 e at most, in perchlorates, where our DFT code's match a calculation with all the electrons."}, "notes": ["Sites are numbered by element in the order of the structure's list, and are given only where an element's atoms differ by 0.05 e or more.", "A Bader charge is not an oxidation state: in a salt it's usually smaller, and in an alloy it also counts how the atoms share the space.", "Our own script averages the atoms' charges, and gives any maximum of the density on a bond between two like atoms of a non-metal or metalloid to those atoms.", "The remaining notes are on the crystal's structure and ground state.", "In a crystal of molecules, the gap in r²SCAN+rVV10 was typically 35 to 45% narrower than by G₀W₀ in our tests."], "structure": {"cell": {"a": 6.887, "b": 10.429, "c": 10.804, "alpha": 111.12, "beta": 95.35, "gamma": 103.35}, "sites": [["C", "2i", 0.0561, 0.4896, 0.3599], ["C", "2i", 0.1191, 0.3474, 0.1306], ["C", "2i", 0.1205, 0.4792, 0.2281], ["C", "2i", 0.1712, 0.1967, 0.9069], ["C", "2i", 0.1841, 0.34, 0.0104], ["C", "2i", 0.1893, 0.6027, 0.2038], ["C", "2i", 0.2043, 0.0698, 0.6828], ["C", "2i", 0.2539, 0.4641, 0.9874], ["C", "2i", 0.2565, 0.5955, 0.0845], ["C", "2i", 0.3134, 0.1016, 0.5781], ["C", "2i", 0.3268, 0.7248, 0.0543], ["C", "2i", 0.3595, 0.0978, 0.2404], ["C", "2i", 0.37, 0.9718, 0.1205], ["H", "2i", 0.0517, 0.7502, 0.4408], ["H", "2i", 0.0416, 0.0174, 0.6434], ["H", "2i", 0.0665, 0.2486, 0.1452], ["H", "2i", 0.1752, 0.764, 0.7306], ["H", "2i", 0.1894, 0.7057, 0.2769], ["H", "2i", 0.2037, 0.0866, 0.2567], ["H", "2i", 0.2538, 0.1735, 0.5432], ["H", "2i", 0.2637, 0.3317, 0.3925], ["H", "2i", 0.2663, 0.0015, 0.7216], ["H", "2i", 0.2659, 0.9559, 0.0304], ["H", "2i", 0.3059, 0.5046, 0.7029], ["H", "2i", 0.2945, 0.0019, 0.4911], ["H", "2i", 0.304, 0.4599, 0.8945], ["H", "2i", 0.4029, 0.6452, 0.4931], ["H", "2i", 0.4114, 0.1943, 0.2204], ["H", "2i", 0.4576, 0.1108, 0.3322], ["H", "2i", 0.4757, 0.1512, 0.6192], ["H", "2i", 0.4768, 0.0179, 0.9007], ["B", "2i", 0.0293, 0.6488, 0.4689], ["B", "2i", 0.1072, 0.6574, 0.6324], ["B", "2i", 0.155, 0.3991, 0.4421], ["B", "2i", 0.1856, 0.5026, 0.6162], ["B", "2i", 0.2397, 0.5883, 0.504], ["O", "2i", 0.1149, 0.085, 0.9214], ["O", "2i", 0.2265, 0.2052, 0.7932], ["O", "2i", 0.3092, 0.8439, 0.1498], ["O", "2i", 0.3922, 0.7226, 0.9533]], "relaxed_in": "r²SCAN+rVV10", "starting_structure": "a measured one from the Crystallography Open Database"}, "values": {"mean_charges_e": {"C": 0.18, "H": -0.13, "B": 0.93, "O": -1.18}, "charges_of_unlike_sites_e": {"C1": -1.77, "C2": -0.01, "C3": 0.02, "C4": 1.64, "C5": 0.01, "C6": -0.02, "C7": 0.45, "C8": -0.01, "C9": 0.0, "C10": -0.01, "C11": 1.64, "C12": -0.01, "C13": 0.41, "H1": -0.6, "H2": 0.03, "H3": 0.11, "H4": -0.59, "H5": 0.09, "H6": 0.03, "H7": 0.03, "H8": -0.59, "H9": 0.06, "H10": 0.08, "H11": -0.58, "H12": 0.02, "H13": 0.12, "H14": -0.59, "H15": 0.05, "H16": 0.0, "H17": 0.03, "H18": 0.05, "B1": 0.9, "B2": 0.95, "B3": 0.93, "B4": 0.95, "B5": 0.92, "O1": -1.22, "O2": -1.15, "O3": -1.15, "O4": -1.22}, "mean_basin_volumes_Å3": {"C": 8.8, "H": 7.7, "B": 5.6, "O": 15.5}}, "ground_state": {"method": "r²SCAN+rVV10", "program": "our DFT code", "energy_above_hull_meV_per_atom": 311, "magnetic_order": "none"}, "run_times": {"this_property": ["Our DFT code, r²SCAN+rVV10 single point with Bader charges (80 atoms, 60 k-points): 36 s on 16 vCPUs (AMD EPYC)."]}}